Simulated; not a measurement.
{"formula": "CrTiNbO6", "space_group": "P4_2nm", "property": "electric field gradients and quadrupole couplings", "method": {"name": "r²SCAN+U (U = 1 eV on Cr and 1.4 eV on Ti)", "program": "dft", "known_error": "In our tests on 74 crystals, none a known magnet or with a U, 83 quadrupole couplings lay typically 10% from the measured ones, but small ones can be far off, and in four salts with nearly degenerate d orbitals Fe's Mössbauer splittings were mostly 1.6 to 3 times too large."}, "notes": ["The gradients are for atoms at rest. Vzz is the tensor's principal value of largest size. A coupling is the size of eQVzz/h, for the isotope's tabulated quadrupole moment Q (Stone, IAEA, INDC(NDS)-0833, 2021). A site's number counts its element's sites in the structure's order.", "The gradients are those of the magnetic state, whose order, uneven filling of the orbitals or slight distortion can give a site a gradient or an asymmetry that the structure's symmetry forbids. Where it makes a site's atoms differ, the largest is given. An NQR line leaves out the hyperfine field of that order, which would split it.", "The remaining notes are on the crystal's structure and ground state.", "In our tests on oxides, the gap in r²SCAN with a U missed measured ones by 0.5 eV on average, and was about as often too wide as too narrow.", "r²SCAN+U can choose the wrong magnetic order, or give one to a crystal that really has none."], "structure": {"cell": {"a": 4.634, "c": 8.995}, "sites": [["Cr", "2a", 0, 0, 0], ["Ti", "2a", 0, 0, 0.3311], ["Nb", "2a", 0, 0, 0.667], ["O", "4c", 0.1943, 0.1943, 0.1685], ["O", "4c", 0.1951, 0.1951, 0.499], ["O", "4c", 0.1984, 0.1984, 0.8318]], "relaxed_in": "r²SCAN+U (U = 1 eV on Cr and 1.4 eV on Ti)", "starting_structure": "a calculated one from the Materials Project"}, "values": {"sites": {"Cr": {"Vzz_1e21_V_per_m2": 0.79, "asymmetry": 0.2, "isotope": "53Cr", "quadrupole_coupling_size_MHz": 2.87, "highest_NQR_line_MHz": 1.45}, "Ti": {"Vzz_1e21_V_per_m2": -1.75, "asymmetry": 0.48, "isotope": "49Ti", "quadrupole_coupling_size_MHz": 10.5, "highest_NQR_line_MHz": 2.19}, "Nb": {"Vzz_1e21_V_per_m2": -5.31, "asymmetry": 0.46, "Vzz_axis": "along c", "isotope": "93Nb", "quadrupole_coupling_size_MHz": 41.1, "highest_NQR_line_MHz": 6.73}, "O1": {"Vzz_1e21_V_per_m2": -3.58, "asymmetry": 0.73, "isotope": "17O", "quadrupole_coupling_size_MHz": 2.21, "highest_NQR_line_MHz": 0.613}, "O2": {"Vzz_1e21_V_per_m2": 4.16, "asymmetry": 0.55, "isotope": "17O", "quadrupole_coupling_size_MHz": 2.57, "highest_NQR_line_MHz": 0.733}, "O3": {"Vzz_1e21_V_per_m2": 4.08, "asymmetry": 0.69, "isotope": "17O", "quadrupole_coupling_size_MHz": 2.53, "highest_NQR_line_MHz": 0.703}}}, "ground_state": {"method": "r²SCAN+U", "program": "dft", "energy_above_hull_meV_per_atom": 7, "magnetic_order": "antiferromagnetic"}, "notes_on_the_results": {"notes": ["By Löwdin's projections, Nb's d orbitals hold 2.98 electrons, and dxy + dx²−y² − (dxz + dyz)/2 − dz² is +0.03, with z along the axis of Vzz. These counts move charge from anions to cations, so they compare only between sites with like neighbours, and to about 0.03 electron. A positive imbalance makes Vzz more positive, but uneven p orbitals, which aren't counted, often outweigh it."]}, "run_times": {"this_property": ["r²SCAN+U single point with electric field gradients (36 atoms, 96 k-points, spin-polarised): 53 s on 16 vCPUs (AMD EPYC).", "r²SCAN+U single point (36 atoms, 96 k-points, spin-polarised): 63 s on 16 vCPUs (AMD EPYC).", "Together these used 31 vCPU-minutes."]}}